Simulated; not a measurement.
{"formula": "MgFe2O4", "space_group": "Cmcm", "property": "band gap and magnetic moments under pressure", "method": {"name": "r²SCAN+U (U = 2.5 eV on Fe), from cells of slightly less and more volume with the shape and atoms relaxed, at 0 K", "program": "dft", "known_error": "In our tests of r²SCAN on nine mostly stiff crystals without moments, the gap's dE/d ln V was on average 1.0 eV from the measured one and its dE/dP 7 meV per GPa, though a soft crystal's error per GPa can be many times that, and those tests say nothing of a magnet's slopes."}, "notes": ["The remaining notes are on the crystal's structure and ground state.", "In our tests on oxides, the gap in r²SCAN with a U missed measured ones by 0.5 eV on average, and was about as often too wide as too narrow.", "r²SCAN+U can choose the wrong magnetic order, or give one to a crystal that really has none."], "values": {"gap_slope_with_pressure_meV_per_GPa": -12.0, "gap_slope_with_log_volume_eV": 2.29, "least_direct_gap_slope_with_log_volume_eV": 2.29, "log_moment_slope_with_log_volume": 0.09, "hydrostatic_bulk_modulus_GPa": 191}, "measured": ["Measured on MgFe2O4 (spinel, Fd-3m): bulk modulus 170.5 GPa (300 K, powder XRD equation of state).", "Measured on MgFe2O4 (inverse spinel, Fd-3m): bulk modulus 182 GPa (powder).", "Measured on MgFe2O4 (alloy, Fd-3m): bulk modulus 176.3 GPa (ultrasonics at 300 MPa)."], "structure": {"cell": {"a": 2.89, "b": 9.626, "c": 9.823}, "sites": [["Mg", "4c", 0, 0.1142, 0.25], ["Fe", "8f", 0, 0.368, 0.0754], ["O", "4a", 0, 0, 0], ["O", "4c", 0, 0.4627, 0.25], ["O", "8f", 0, 0.2735, 0.6158]], "relaxed_in": "r²SCAN+U (U = 2.5 eV on Fe)", "starting_structure": "a calculated one from the Open Quantum Materials Database"}, "ground_state": {"method": "r²SCAN+U", "program": "dft", "energy_above_hull_meV_per_atom": 100, "band_gap_eV": 1.78, "magnetic_order": "antiferromagnetic"}, "notes_on_the_results": {"notes": ["With 2% less and more volume (steps of 0.02 in ln V), and the shape and atoms relaxed, in the same magnetic order, the pressure changes by +3.98 and −3.64 GPa, which is a bulk modulus of 191 GPa. Each 1% of volume changes a by 0.33%, b by 0.30% and c by 0.37%.", "The r²SCAN+U gap changes by −47 meV when squeezed and by +45 meV when stretched, so dE/d ln V is 2.29 eV and dE/dP is −12.0 meV per GPa.", "The gap stays direct, so the least direct gap has nearly the same slope.", "The integral of the spin density's size, which is 1.33 μB per atom, changes by −0.19% when squeezed and by +0.18% when stretched, so d ln m/d ln V is 0.09.", "The remaining notes are on the crystal's structure and ground state.", "The crystal lies 100 meV per atom above another structure of this formula, one from the Materials Project in space group P4_122."]}, "run_times": {"this_property": ["r²SCAN+U relaxation in a fixed cell, 6 runs (28 atoms, 144 k-points, spin-polarised): from 21 s (1 step) to 33 s (4 steps) on 16 vCPUs (AMD EPYC), summing to 2.8 min.", "r²SCAN+U single point with band energies, 3 runs (28 atoms, 144 k-points, bands at 72 k-points, spin-polarised): 25 to 31 s each on 16 vCPUs (AMD EPYC), summing to 82 s.", "Together these used 67 vCPU-minutes."]}}